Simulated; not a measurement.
{"formula": "La2Cu5Al12", "space_group": "R-3m", "property": "orbital make-up of the electronic states", "method": {"name": "r²SCAN, with Löwdin's projections of the states", "program": "our DFT code", "known_error": "In our tests on 61 crystals, our DFT code and VASP agreed within 0.05 eV on a centre and 1 point on a share nine times in ten, but another choice of orbitals often changes a share by 10 to 60% of itself, and typically moves a centre by 0.1 eV, or by 0.3 for an early metal's d and 0.7 for a metal's p."}, "notes": ["Our DFT code projects the states on free atoms' orbitals, made orthogonal by Löwdin's method, and our own script averages over energy, so counts and shares are approximate.", "A shell's centre is the mean energy of the middle 80% of its filled states, over all its element's atoms, and its marks are the means around their 10% and 90% points. Its count includes its share of the bonds, so a formally empty shell has one too.", "Energies are from the Fermi level, and states are counted down to −12 eV, or −17 for La 5d and Al 3p. A shell may have gaps between its marks, so its centre is a mean and needn't be a level. Weight in a distant band can pull a mark far out, and the centre too.", "Densities of states are of both spins, and are converged to about 5%, except beside narrow peaks and in dips. Those at the Fermi level are averaged over about 0.1 eV, so beside a steep edge they take in its tail.", "The rest of the states lies in shells that aren't named, such as most elements' outer s, or in no orbital, as between the atoms. Most metals' empty p shells aren't projected on, so their neighbours' counts and shares take in part of that weight.", "The d shell of La is wide enough to take in part of the neighbours' states, so its weight in the filled states and at the Fermi level can be too high.", "The f shell of La is empty in the free atom, so its count is mixed in from other states, and its weight in the filled states and at the Fermi level depends much on the projection."], "values": {"filled_shells": {"La 5d": {"electrons_per_atom": 2.5, "centre_eV": -2.72, "lower_mark_eV": -6.6, "upper_mark_eV": -0.6}, "La 4f": {"electrons_per_atom": 0.2, "centre_eV": -1.28, "lower_mark_eV": -4.5, "upper_mark_eV": -0.1}, "Cu 3d": {"electrons_per_atom": 9.7, "centre_eV": -3.96, "lower_mark_eV": -5.0, "upper_mark_eV": -2.8}, "Al 3p": {"electrons_per_atom": 2.3, "centre_eV": -4.09, "lower_mark_eV": -8.2, "upper_mark_eV": -1.0}}, "states_at_the_fermi_level_per_eV_per_atom": 0.39, "mean_states_per_eV_per_atom_in_ranges_from_the_fermi_level": {"−1.5 to 0 eV": 0.29, "−0.3 to 0 eV": 0.35, "0 to 0.3 eV": 0.4, "0 to 1.5 eV": 0.47}, "shares_at_the_fermi_level_percent": {"Al 3p": 42, "La 5d": 14, "Cu 3d": 6, "La 4f": 6, "the rest": 32}, "states_at_the_fermi_level_per_eV_per_atom_of_its_element": {"La 5d": 0.51, "La 4f": 0.21, "Cu 3d": 0.093, "Al 3p": 0.26}}, "structure": {"cell": {"a": 9.076, "c": 13.27}, "sites": [["La", "6c", 0, 0, 0.3451], ["Cu", "6c", 0, 0, 0.0972], ["Cu", "9d", 0.5, 0, 0.5], ["Al", "18f", 0.2861, 0, 0], ["Al", "18h", 0.1604, 0.8396, 0.1798]], "relaxed_in": "r²SCAN", "starting_structure": "a calculated one from the Alexandria database"}, "ground_state": {"method": "r²SCAN", "program": "our DFT code", "energy_above_hull_meV_per_atom": 77, "magnetic_order": "none"}, "notes_on_the_results": {"notes": ["Within 1.5 eV of the Fermi level the density of states, per eV and atom and averaged over about 0.1 eV, is highest (0.62) at +1.25 eV. Within 1.5 eV of the Fermi level it is lowest (0.21) at −0.75 eV."]}, "run_times": {"this_property": ["Our DFT code, r²SCAN single point with density of states (19 atoms, 6×6×6 k-mesh, 10×10×10 k-mesh for the density of states): 20 s on 16 vCPUs (AMD EPYC)."]}}